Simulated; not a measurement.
{"formula": "Ga2Se3", "space_group": "Imm2", "property": "shifts of the vibrations at Γ with pressure", "method": {"name": "harmonic modes at Γ, from force constants by displacements in r²SCAN+rVV10, in cells with 2% less and more volume, with the shape and atoms relaxed", "program": "The DFT code, with our own scripts for the modes and their slopes", "known_error": "In our tests on 14 insulators without moments, half of 62 measured slopes, all under 10 cm⁻¹ per GPa, were met within 0.4, and nine in ten within 1.1."}, "notes": ["A Grüneisen parameter is −d ln ν/d ln V, and a slope is that times the frequency over the bulk modulus, both at zero pressure and 0 K.", "In our tests, two codes' Grüneisen parameters differed by up to 0.15 for lines above 170 cm⁻¹, and mostly by up to 0.4 for those from 90 to 150, and none under 90 was compared. For a line near 90 cm⁻¹ that pressure softens fast, they were −5.9 and −4.4.", "Polar modes are taken at their transverse frequencies."], "caution": "The crystal's structure or ground state is in some doubt; see the notes after the results.", "structure": {"cell": {"a": 3.834, "b": 11.57, "c": 5.556}, "sites": [["Ga", "4d", 0, 0.1599, 0], ["Se", "2a", 0, 0, 0.2563], ["Se", "4d", 0, 0.3412, 0.2237]], "relaxed_in": "r²SCAN+rVV10", "starting_structure": "a calculated one from the Materials Project"}, "values": {"highest_mode_slope_cm-1_per_GPa": 4.1, "highest_mode_gruneisen_parameter": 0.53, "least_gruneisen_parameter_of_modes_from_50_cm-1": 0.1, "modes": [{"frequency_cm-1": 52, "symmetry": "B1", "allowed_in": "Raman and infrared", "gruneisen_parameter": 0.3, "slope_cm-1_per_GPa": 0.4, "kinetic_energy_and_motion": "Se 89%"}, {"frequency_cm-1": 82, "symmetry": "A2", "allowed_in": "Raman", "gruneisen_parameter": 0.1, "slope_cm-1_per_GPa": 0.1, "kinetic_energy_and_motion": "Ga 61%, Se 39%"}, {"frequency_cm-1": 111, "symmetry": "B2", "allowed_in": "Raman and infrared", "gruneisen_parameter": 0.3, "slope_cm-1_per_GPa": 1.0, "kinetic_energy_and_motion": "Se 65%, Ga 35%"}, {"frequency_cm-1": 124, "symmetry": "A1", "allowed_in": "Raman and infrared", "gruneisen_parameter": 0.3, "slope_cm-1_per_GPa": 1.1, "kinetic_energy_and_motion": "Ga 50%, Se 50%"}, {"frequency_cm-1": 143, "symmetry": "A1", "allowed_in": "Raman and infrared", "gruneisen_parameter": 1.6, "slope_cm-1_per_GPa": 6.2, "kinetic_energy_and_motion": "Se 94%"}, {"frequency_cm-1": 206, "symmetry": "B2", "allowed_in": "Raman and infrared", "gruneisen_parameter": 0.42, "slope_cm-1_per_GPa": 2.3, "kinetic_energy_and_motion": "Se 96%"}, {"frequency_cm-1": 207, "symmetry": "B1", "allowed_in": "Raman and infrared", "gruneisen_parameter": 0.77, "slope_cm-1_per_GPa": 4.3, "kinetic_energy_and_motion": "Ga 52%, Se 48%; stretches Ga–Se"}, {"frequency_cm-1": 208, "symmetry": "A2", "allowed_in": "Raman", "gruneisen_parameter": 0.85, "slope_cm-1_per_GPa": 4.8, "kinetic_energy_and_motion": "Se 61%, Ga 39%; stretches Ga–Se"}, {"frequency_cm-1": 235, "symmetry": "B2", "allowed_in": "Raman and infrared", "gruneisen_parameter": 0.78, "slope_cm-1_per_GPa": 4.9, "kinetic_energy_and_motion": "Ga 70%, Se 30%; stretches Ga–Se"}, {"frequency_cm-1": 240, "symmetry": "A1", "allowed_in": "Raman and infrared", "gruneisen_parameter": 0.82, "slope_cm-1_per_GPa": 5.3, "kinetic_energy_and_motion": "Se 57%, Ga 43%; stretches Ga–Se"}, {"frequency_cm-1": 278, "symmetry": "B2", "allowed_in": "Raman and infrared", "gruneisen_parameter": 0.53, "slope_cm-1_per_GPa": 4.0, "kinetic_energy_and_motion": "Ga 54%, Se 46%; stretches Ga–Se"}, {"frequency_cm-1": 283, "symmetry": "A1", "allowed_in": "Raman and infrared", "gruneisen_parameter": 0.53, "slope_cm-1_per_GPa": 4.1, "kinetic_energy_and_motion": "Ga 64%, Se 36%; stretches Ga–Se"}], "bulk_modulus_GPa": 37, "percent_change_of_axes_for_1_percent_of_volume": {"a": 0.25, "b": 0.3, "c": 0.45}}, "measured": ["Measured on Ga2Se3 (Cc): bulk modulus 51 GPa (powder, high-pressure X-ray diffraction)."], "ground_state": {"method": "r²SCAN+rVV10", "program": "dft", "energy_above_hull_meV_per_atom": 7, "magnetic_order": "none"}, "notes_on_the_results": {"notes": ["A separate calculation of its harmonic spectrum, by frozen waves, found no imaginary mode at its own wavevectors.", "The remaining notes are on the crystal's structure and ground state.", "The crystal lies 7 meV per atom above another structure of this formula, a measured one (COD 2020137) in space group Cc.", "At its size, the gap in r²SCAN+rVV10 is typically 20 to 40% too narrow, by our tests, and can be under half the real one."]}, "run_times": {"this_property": ["r²SCAN+rVV10 relaxation in a fixed cell, 8 runs (5 atoms, 320 k-points): from 8 s (1 step) to 15 s (4 steps) on 16 vCPUs (AMD EPYC), summing to 95 s.", "r²SCAN+rVV10 finite-difference Γ-point phonons with their ground state, 4 runs (5 atoms): from 52 s (200 k-points) to 3.2 min (960 k-points) on 16 vCPUs, summing to 8.2 min.", "Together these used 2.6 vCPU-hours."]}}